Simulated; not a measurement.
{"kind": "the pinning of a ferroelectric domain wall by a point defect", "material": "Hf₀.₅Zr₀.₅O₂ (ordered, in planes that alternate along c)", "phase": "the polar orthorhombic phase (Pca2₁), with its long axis a, its polar and spacer layers of oxygen stacked along b, and its polar axis c. Its non-polar parent is taken as the cubic fluorite", "condition": "on its own relaxed lattice", "wall": "180° wall on (010), with the tetragonal pattern reversed and the polar layers in register, which is locally Pbca", "domains": "B is A under the operation (a,b,−c) about a cation's site of the cubic fluorite. The tetragonal pattern is the oxygen columns' alternating shift along a.", "route": "As the wall moves, the threefold oxygens pass through the cations' plane, into the next tetrahedron along c. A layer that is half switched shears towards the monoclinic phase, and isn't counted as a form of this wall.", "defect": "C in place of Hf, neutral", "site": "at (0, 0, 0) of the non-polar parent's cell", "method": "Plane-wave PAW DFT at 0 K, with no applied field and no zero-point energy, in our DFT code, whose builds are named with the runs below. The main method is r²SCAN+rVV10, on whose forces the structures were relaxed. The periodic cell has 168 sites and two walls, and is 35 Å long. Its vectors are held at the clean cell's, midway through a step. The defect repeats every 7.3 Å along the wall, one to 53 Å², and every energy is for that area. One wall was put at 4 places, 5.0 Å apart. At each, the defect began on its own site, wherever the switching had carried that, and its diffusion wasn't searched. Deep in a domain the defect lies 11.3 Å or more from either wall. Each time DFT relaxed it, the learned potential PET-MAD then relaxed 35 shaken copies, and DFT tried the lowest other forms that it found, and those from the wall's other places, if any. PET-MAD also relaxed up to 10 starts each time with one nearby oxygen moved by about 1 Å. DFT tried up to three low forms from those, and any like forms from the other places, short of a hop, which lowered none of the structures. An earlier search with a third as many copies was counted too, wherever it had ended lower. A wall's stated distance leaves out any slide or lean of under a fifth of a step. At its lowest place, the host's moves and any empty site count from a clean cell whose wall lies only about there, which can shift them by 0.1 Å or more. A climbing elastic band joins each place to the next. It began on the clean wall's path, and on another too where PET-MAD found a lower one from other orders of the moving rows. The values in r²SCAN, PBEsol, LDA and HSE06 are single points on the main method's structures, stretched to each one's own lattice, which tend to agree better than separate relaxations would. Our DFT code's energies are on a shifted 2×2×1 k-mesh, at a cutoff of 540 eV (510 in HSE06). Its search for lower electronic states was on for each of those points, which were closed shells, without spin.", "numerical_checks": "For 55 cases in AlN, GaN and ZnO, a cell of 1.5 or 2 times the area, with longer columns, changed 54 bindings by 0.012 eV on average (7% of their mean size, and 0.15 eV at most, though some under 0.04 eV rose by half or more), and one by 0.22 eV, or 46% (GaN's N vacancy with a charge of +3, which took another form in the wider cell). But the barrier through the defect, less the clean wall's, fell in 46 of the 47 that have one, on average by about 100% of its mean size, and in nine enough to change its sign. For three defects in PbTiO₃, at 2.25 times the area, those two changes were 27% and 87%. For six at HfO₂'s Pbca wall, at twice the area, they were 7% and 104%, and for a charged vacancy the second changed sign. At another of HfO₂'s (010) walls three bindings fell by 8 to 38%, most for a charged vacancy that had held the wall partway through a step. So barriers, and such bindings, hold only for the cell that is named. Other walls of fluorites, and the niobates, hadn't been compared so. In 16 cases VASP's bindings on the same structures differed by 4% on average. Three times as many shaken copies changed none of 15 defects in AlN, HfO₂ and PbTiO₃ by over 1 meV, but shakes can miss a lower form altogether. Only fluorites can have had such starts, and the method says if they did. ", "series": ["The 180° wall on (010), with the tetragonal pattern reversed and the polar layers in register, which is locally Pbca, moving so that the threefold oxygens pass through the cations' plane, into the next tetrahedron along c, in Hf₀.₅Zr₀.₅O₂ (ordered, in planes that alternate along c), on its own relaxed lattice, with a defect at (0, 0, 0) of the non-polar parent's cell, in a supercell of 168 sites, changing the defect", "The 180° wall on (010), with the tetragonal pattern reversed and the polar layers in register, which is locally Pbca, moving so that the threefold oxygens pass through the cations' plane, into the next tetrahedron along c, with C in place of a cation, neutral, at (0, 0, 0) of the non-polar parent's cell, in a supercell of 168 sites, changing the crystal"], "lab_check": "No measured wall energy, barrier or binding energy was found for HfO₂ or ZrO₂, so these values are unchecked. Of the first twelve 180° walls calculated in Hf₀.₅Zr₀.₅O₂, the main method's lowest is the one that is locally Pbca, which is the one that has been imaged (PMC8814215). That is a weak test, since earlier calculations agree. A preprint's line scans find more La at two of HfO₂'s walls than in the domains (arXiv:2603.15041), and our mark, set beforehand, was that La paired with a vacancy binds by over 0.05 eV at more than half of the walls. It does so at four of the six that were calculated, one of them by only 0.07 eV, and the other two give no binding, since the vacancy hops. That too is weak, as it tests only a sign, and our rule for telling a hop was settled after those runs.", "frame": "The wall lies in the xy plane, with the domain A above it and B below, and a step moves it upwards, so that B grows. From the non-polar parent, A's cations are shifted against its anions towards +x, and B's towards −x, and at a 90° wall both towards +z as well. A row is a line of atoms along x.", "meanings": "The binding energy is how far the lowest of the wall's places lies below the defect deep in the domain that it prefers. It's about zero or negative for a defect that repels the wall. The highest climb is the largest rise from any place to a later one as the wall passes, where steps beyond those calculated are taken to have the clean barrier.", "binding_energy_eV": {"r²SCAN+rVV10": -0.005, "r²SCAN": -0.004, "PBEsol": -0.004, "LDA": -0.004, "HSE06": -0.004}, "energy_deep_in_B_less_that_deep_in_A_eV": {"r²SCAN+rVV10": 0.001, "r²SCAN": 0.0, "PBEsol": 0.0, "LDA": 0.001, "HSE06": 0.001}, "clean_wall's_barrier_eV": {"r²SCAN+rVV10": 0.743, "r²SCAN": 0.774, "PBEsol": 0.729, "LDA": 0.766, "HSE06": 0.849}, "barrier_of_the_step_through_the_defect_upwards_and_downwards_eV": {"r²SCAN+rVV10": [2.718, 2.699], "r²SCAN": [2.681, 2.672], "PBEsol": [2.737, 2.718], "LDA": [2.945, 2.921], "HSE06": [2.9, 2.9]}, "highest_climb_to_pass_the_defect_upwards_and_downwards_eV": {"r²SCAN+rVV10": [2.768, 2.767], "r²SCAN": [2.724, 2.724], "PBEsol": [2.776, 2.775], "LDA": [2.991, 2.99], "HSE06": [2.941, 2.94]}, "agreement": "Every method puts the defect's binding energy to the wall within 0.02 of zero. The methods agree on the sign of the barrier of the step through the defect, as the mean of its two directions, less the clean wall's, and span 12% of the largest value. The methods agree on the sign of the highest climb to pass the defect, in the harder direction, less the clean wall's barrier, and span 12% of the largest value.", "as_the_wall_passes": {"states": ["defect deep in A", "wall 8.8 Å below the defect", "top of band 1", "wall 3.8 Å below the defect", "top of band 2", "wall 1.2 Å above the defect", "top of band 3", "wall 6.3 Å above the defect", "defect deep in B"], "energies_eV": {"r²SCAN+rVV10": [0.0, 0.005, 0.836, 0.05, 2.768, 0.069, 0.817, 0.005, 0.001], "r²SCAN": [0.0, 0.005, 0.863, 0.043, 2.724, 0.052, 0.833, 0.004, 0.0], "PBEsol": [0.0, 0.004, 0.803, 0.039, 2.776, 0.058, 0.794, 0.005, 0.0], "LDA": [0.0, 0.004, 0.84, 0.046, 2.991, 0.069, 0.84, 0.005, 0.001], "HSE06": [0.0, 0.004, 0.935, 0.04, 2.941, 0.041, 0.898, 0.006, 0.001]}}, "in_r²SCAN+rVV10": {"clean_wall_energy_mJ_per_m2": -31, "single_domain": {"lattice_Å": {"a": 5.251, "b": 5.039, "c": 5.063}, "change_of_polarisation_as_the_wall_passes_by_Berry_phases_µC_per_cm2": 134.4}, "deep_in_A": {"C in place of Hf": {"distances_to_the_nearest_counter_ions_Å": [1.28, 1.29, 1.3, 2.88, 2.89, 2.99, 3.11, 3.13], "Bader_charge": 2.37}, "furthest_move_of_a_host_atom": "O, by 0.41 Å"}, "deep_in_B": {"C in place of Hf": {"distances_to_the_nearest_counter_ions_Å": [1.28, 1.29, 1.3, 2.88, 2.89, 2.99, 3.1, 3.13], "Bader_charge": 2.37}, "furthest_move_of_a_host_atom": "O, by 0.41 Å"}, "at_the_lowest_of_the_wall's_places": {"C in place of Hf": {"distances_to_the_nearest_counter_ions_Å": [1.28, 1.29, 1.3, 2.89, 2.89, 2.99, 3.1, 3.14], "Bader_charge": 2.37}, "furthest_move_of_a_host_atom": "O, by 0.41 Å"}}, "from_the_last_filled_level_to_the_first_empty_one_on_the_k-mesh_deep_in_A_deep_in_B_and_at_the_lowest_place_eV": {"r²SCAN+rVV10": [3.74, 3.74, 3.75], "HSE06": [4.8, 4.8, 4.83], "with_the_walls_and_no_defect": {"r²SCAN+rVV10": 4.6, "HSE06": 5.72}}, "structure_in_r²SCAN+rVV10": {"about": "The atoms within 3.9 Å of the defect at the lowest of the wall's places, in Å from it.", "atoms": ["C 0.000 0.000 0.000", "O -0.646 -1.039 -0.373", "O 1.285 0.025 0.091", "O -0.625 1.127 0.132", "Hf -0.053 2.327 -1.609", "O -1.353 0.676 -2.457", "O 1.187 0.854 -2.490", "O 1.089 0.898 2.637", "Zr 2.467 -0.791 -1.578", "O 1.072 -1.914 2.184", "O 1.765 -2.527 -0.575", "Zr -2.710 -0.669 -1.467", "O -1.605 0.881 2.708", "Zr 2.279 1.941 1.337", "O 1.697 2.795 -0.532", "Hf -0.041 -3.102 -1.444", "O -1.576 -2.062 2.283", "O -3.485 0.194 0.149", "O -1.334 -1.979 -2.696", "O 1.172 -1.787 -2.907", "Zr -2.806 1.916 1.364", "Hf -0.099 -0.383 -3.845"]}, "run_times": ["r²SCAN+rVV10 relaxation of the unit cell in our DFT code, with starts or steps proposed by the learned potential PET-MAD, and its Berry phases (12 atoms): 55 s on 8 vCPUs (AMD EPYC).", "r²SCAN+rVV10 relaxations and elastic bands of a clean wall in our DFT code, with starts or steps proposed by the learned potential PET-MAD (84 atoms): 2,424 s on 8 vCPUs (AMD EPYC).", "r²SCAN+rVV10 single points in our DFT code, with a search for lower electronic states (84 atoms): 437 s on 8 vCPUs (AMD EPYC).", "r²SCAN+rVV10 relaxations and elastic bands of the clean wall in the defect's cell, in our DFT code, with starts or steps proposed by the learned potential PET-MAD (168 atoms): 2,375 s on 16 vCPUs (AMD EPYC).", "r²SCAN+rVV10 relaxations of the defect with the wall at one place, in our DFT code, with starts or steps proposed by the learned potential PET-MAD, 12 runs (168 atoms): 231 to 1,617 s each on 16 vCPUs (AMD EPYC, Intel Xeon).", "r²SCAN+rVV10 relaxations in our DFT code, where the defect's forms at the wall's places differed, from each other's: 12 s on 16 vCPUs (AMD EPYC).", "a search by the learned potential PET-MAD for forms of the defect with one anion moved far, and r²SCAN+rVV10 relaxations in our DFT code of any low ones, 6 runs: 147 to 256 s each on 16 vCPUs (AMD EPYC, AMD EPYC 9755).", "r²SCAN+rVV10 elastic bands of one step of the wall, in our DFT code, with starts or steps proposed by the learned potential PET-MAD, 3 runs (168 atoms): 3,126 to 4,190 s each on 16 vCPUs (AMD EPYC 9755).", "r²SCAN+rVV10 single points in our DFT code, with a search for lower electronic states, 2 runs (168 atoms): 890 to 1,219 s each on 16 vCPUs (AMD EPYC).", "r²SCAN relaxation of the unit cell in our DFT code, with starts or steps proposed by the learned potential PET-MAD, and its Berry phases (12 atoms): 61 s on 8 vCPUs (AMD EPYC).", "r²SCAN single points in our DFT code, with a search for lower electronic states, 2 runs (168 atoms): 510 to 1,049 s each on 16 vCPUs (AMD EPYC).", "PBEsol relaxation of the unit cell in our DFT code, with starts or steps proposed by the learned potential PET-MAD, and its Berry phases (12 atoms): 62 s on 8 vCPUs (AMD EPYC).", "PBEsol single points in our DFT code, with a search for lower electronic states, 2 runs (168 atoms): 117 to 320 s each on 16 vCPUs (AMD EPYC).", "LDA relaxation of the unit cell in our DFT code, with starts or steps proposed by the learned potential PET-MAD, and its Berry phases (12 atoms): 55 s on 8 vCPUs (AMD EPYC).", "LDA single points in our DFT code, with a search for lower electronic states, 2 runs (168 atoms): 130 to 333 s each on 16 vCPUs (AMD EPYC).", "HSE06 relaxation of the unit cell in our DFT code, with starts or steps proposed by the learned potential PET-MAD (12 atoms): 60 s on 8 vCPUs (AMD EPYC).", "HSE06 single points in our DFT code, with a search for lower electronic states (168 atoms): 93 s on one H200.", "HSE06 single points in our DFT code, with a search for lower electronic states (168 atoms): 198 s on one H100."]}